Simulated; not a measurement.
{"formula": "LiTi2O4", "space_group": "Fd-3m", "property": "relaxed structure and ground state", "method": {"name": "vdW-DF2", "program": "VASP 6.6.1", "in_general": "The crystal is relaxed with density functional theory in VASP, a plane-wave PAW code, using vdW-DF2, a nonlocal van der Waals functional, with spin. DFT starts from a learned potential's guess (PET-MAD or PET-OMat) where that lies near the starting structure, and from the starting structure too where the guess goes far. A few collinear magnetic orders are tried wherever a moment survives, and the relaxation keeps the starting symmetry unless such an order lowers it. All this is at 0 K, for perfectly ordered crystals, without zero-point energy, spin–orbit coupling or a Hubbard U. VASP gives the energies, forces and stresses, and our own optimiser moves the atoms and the cell, with the stress corrected for the finite cutoff."}, "structure": {"origin_choice": 2, "cell": {"a": 8.556}, "sites": [["Li", "8a", 0.125, 0.125, 0.125], ["Ti", "16d", 0.5, 0.5, 0.5], ["O", "32e", 0.2624, 0.2624, 0.2624]], "relaxed_in": "vdW-DF2", "starting_structure": "a measured one from the Crystallography Open Database", "before_relaxation": {"space_group": "Fd-3m", "origin_choice": 2, "cell": {"a": 8.391}, "sites": [["Li", "8a", 0.125, 0.125, 0.125], ["Ti", "16d", 0.5, 0.5, 0.5], ["O", "32e", 0.265, 0.265, 0.265]]}}, "values": {"volume_Å3_per_atom": 11.19, "density_g_per_cm3": 3.53, "formation_energy_eV_per_atom": -3.169, "band_gap_eV": 0.0, "magnetic_order": "none"}, "measured": ["Measured at an unlisted temperature: a = 8.391 Å (Deschanvres et al., Materials Research Bulletin, 1971; COD 1001100). The relaxed volume is 6.0% larger. In the measured cell, the relaxed fractional coordinates put every atom within 0.04 Å of its measured place."], "notes_on_the_results": {"notes": ["Relaxed LiTi₂O₄: space group Fd-3m, 14 atoms in the primitive cell, 11.19 Å³ per atom, 3.53 g/cm³", "Neighbours: Li has 4 O at 2.04 Å [LiO₄ tetrahedron]. Ti has 6 O at 2.04 Å [TiO₆ octahedron, angles 84 to 96°]. O has 1 Li at 2.04 Å and 3 Ti at 2.04 Å. The shortest Ti–Ti distance is 3.03 Å, Li–Ti 3.55 Å and Li–Li 3.70 Å.", "Formation energy: −3.169 eV per atom, from bcc Li (space group Im-3m), hcp Ti (space group P6_3/mmc) and O₂ molecules.", "Magnetism: no moments. No lower state came from starting with parallel or opposed spins.", "Band gap (vdW-DF2): none, so it is a metal. The density of states at the Fermi level, averaged over about 0.1 eV, is 0.50 per eV per atom."]}, "run_times": {"this_calculation": ["VASP, vdW-DF2 single point, 6 runs (14 atoms): from 32 s (5×5×5 k-mesh, light settings) to 93 s (5×5×5 k-mesh, spin-polarised, light settings) on 16 vCPUs, summing to 5.8 min.", "VASP, vdW-DF2 single point, 2 runs (28 atoms, 54 k-points, spin-polarised, light settings): 2.3 to 2.6 min each on 32 vCPUs.", "The learned potential PET-OMat, finite-difference Hessian to precondition DFT's relaxation (14 atoms): 9 s on 4 vCPUs (AMD EPYC).", "VASP, vdW-DF2 relaxation (14 atoms, 5×5×5 k-mesh, 4 steps): 3.3 min on 16 vCPUs (Intel Xeon).", "VASP, vdW-DF2 single point with band energies (14 atoms, 7×7×7 k-mesh, bands at 47 k-points): 2.8 min on 16 vCPUs (AMD EPYC).", "Together these used 5.8 vCPU-hours."]}}